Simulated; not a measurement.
{"formula": "TlV5S8", "space_group": "Cm", "property": "a calculation that gave no result", "of": {"calculation": "magnetocrystalline anisotropy", "settings": {"functional": "r2SCAN", "self-consistent": false}}, "method": {"name": "magnetocrystalline anisotropy, for the crystal as relaxed in r²SCAN", "program": "dft"}, "notes": ["The remaining notes are on the crystal's structure and ground state.", "r²SCAN can choose the wrong magnetic order, or give one to a crystal that really has none."], "caution": "The crystal's structure or ground state is in some doubt; see the notes after the results.", "structure": {"cell": {"a": 17.69, "b": 3.495, "c": 8.598, "beta": 105.21}, "sites": [["Tl", "2a", 0, 0, 0], ["V", "2a", 0.1534, 0, 0.4715], ["V", "2a", 0.2067, 0, 0.8414], ["V", "2a", 0.4902, 0, 0.4981], ["V", "2a", 0.7841, 0, 0.1401], ["V", "2a", 0.8462, 0, 0.5097], ["S", "2a", 0.0718, 0, 0.6522], ["S", "2a", 0.2595, 0, 0.3322], ["S", "2a", 0.3328, 0, 0.0032], ["S", "2a", 0.4116, 0, 0.6785], ["S", "2a", 0.58, 0, 0.3169], ["S", "2a", 0.6586, 0, 0.9797], ["S", "2a", 0.7372, 0, 0.6525], ["S", "2a", 0.9214, 0, 0.3272]], "relaxed_in": "r²SCAN", "starting_structure": "a calculated one from the Materials Project"}, "ground_state": {"method": "r²SCAN", "program": "dft", "energy_above_hull_meV_per_atom": 0, "magnetic_order": "ferrimagnetic"}, "notes_on_the_results": {"notes": ["The anisotropy is not settled, since the spins' response to spin–orbit coupling comes out unstable. An unstable response may be the method's fault, or the calculated collinear order may be no minimum.", "The remaining notes are on the crystal's structure and ground state.", "The crystal's relaxation began in space group C2/m with 14 atoms in the primitive cell, and didn't keep that symmetry.", "Against the structure on which the magnetic orders were first compared, the lowest one's relaxation shifts atoms by up to 0.13 Å.", "Calculated moments can open a gap as narrow as this crystal's in one that is really a metal, as r²SCAN's do in TaSe₂, though a real gap may also be wider."]}, "run_times": {"this_calculation": ["r²SCAN single point with force-theorem magnetic anisotropy, stopped by an error, 3 runs (14 atoms, 80 k-points, spin-polarised): 55 s to 1.9 min each on 16 vCPUs (AMD EPYC), summing to 4.0 min."]}}